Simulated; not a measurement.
{"formula": "Ba3SrF8", "space_group": "I4/mmm", "property": "orbital make-up of the electronic states", "method": {"name": "r²SCAN, with Löwdin's projections of the states", "program": "our DFT code", "known_error": "In our tests on 61 crystals, our DFT code and VASP agreed within 0.05 eV on a centre and 1 point on a share nine times in ten, but another choice of orbitals often changes a share by 10 to 60% of itself, and typically moves a centre by 0.1 eV, or by 0.3 for an early metal's d and 0.7 for a metal's p."}, "notes": ["Our DFT code projects the states on free atoms' orbitals, made orthogonal by Löwdin's method, and our own script averages over energy, so counts and shares are approximate.", "A shell's centre is the mean energy of the middle 80% of its filled states, over all its element's atoms, and its marks are the means around their 10% and 90% points. Its count includes its share of the bonds, so a formally empty shell has one too.", "What a shell has below the lowest energy that is counted, as in the 2s bands of N, O and F, is left out, so its count can be short.", "Energies are from the valence-band top, and states are counted down to −12 eV, or −17 for Ba 5p. A shell may have gaps between its marks, so its centre is a mean and needn't be a level. Weight in a distant band can pull a mark far out, and the centre too.", "The shares of the highest filled and the lowest empty state are means over any states that are degenerate with them. Those within 0.3 eV can differ, since a flatter band nearby can outweigh that state.", "The empty d shells of Ba and Sr are projected on for the shares, and not for the counts.", "The d shells of Ba and Sr are wide enough to take in part of the neighbours' states, so their weight in the filled states can be too high.", "These states are calculated without spin–orbit coupling, which would split Ba 5p.", "The remaining notes are on the crystal's structure and ground state.", "The gap of a halide in r²SCAN is typically 25 to 35% too narrow, by our tests."], "caution": "Some of these results are doubtful; see the notes after them.", "values": {"filled_shells": {"Ba 5p": {"electrons_per_atom": 5.9, "centre_eV": -8.08, "lower_mark_eV": -8.2, "upper_mark_eV": -6.6}, "F 2p": {"electrons_per_atom": 5.8, "centre_eV": -0.69, "lower_mark_eV": -1.3, "upper_mark_eV": -0.2}}, "shares_within_0.3_eV_of_the_valence_band_top_percent": {"F 2p": 95, "Ba 5d": 1, "the rest": 4}, "shares_within_0.3_eV_of_the_conduction_band_bottom_percent": {"Ba 5d": 42, "F 2p": 7, "Sr 4d": 2, "the rest": 49}, "shares_of_the_highest_filled_state_percent": {"F 2p": 96, "the rest": 4}, "shares_of_the_lowest_empty_state_percent": {"Ba 5d": 10, "F 2p": 2, "Sr 4d": 1, "the rest": 87}}, "structure": {"cell": {"a": 6.097, "c": 12.177}, "sites": [["Ba", "2a", 0, 0, 0], ["Ba", "4d", 0, 0.5, 0.25], ["Sr", "2b", 0, 0, 0.5], ["F", "16m", 0.2416, 0.2416, 0.3788]], "relaxed_in": "r²SCAN", "starting_structure": "a calculated one, made by putting other elements into a structure from the Materials Project or the Crystallography Open Database and relaxing it with the learned potential PET-OMat"}, "ground_state": {"method": "r²SCAN", "program": "our DFT code", "energy_above_hull_meV_per_atom": 10, "magnetic_order": "none"}, "notes_on_the_results": {"notes": ["The highest energy at which Ba 5p holds most of the states is −7.78 eV, and the next band begins 6.05 eV above that.", "The rest of the states lies in shells that aren't named, such as most elements' outer s, or in no orbital, as between the atoms. At the conduction-band bottom it is so large that the named shells are a poor description. Most metals' empty p shells aren't projected on, so their neighbours' counts and shares take in part of that weight."]}, "run_times": {"this_property": ["Our DFT code, r²SCAN single point with density of states, 2 runs (12 atoms, 5×5×5 k-mesh, 10×10×10 k-mesh for the density of states): 12 to 15 s each on 16 vCPUs (AMD EPYC).", "Of these, the runs added for the analysis of the shells (methods run: r²SCAN) used 3.2 vCPU-minutes.", "Of these, the runs added for the analysis of the band edges (methods run: r²SCAN) used 4.0 vCPU-minutes.", "A calculation may also rest on runs that weren't added for it."]}}